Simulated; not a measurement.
{"formula": "Nb8Mn", "space_group": "I4/mmm", "property": "relaxed structure and formation energy", "method": {"name": "r²SCAN", "program": "dft", "known_error": "On magnetic metals in our tests, it missed measured formation enthalpies by 0.08 eV per atom and volumes by 2% on average. Its competing phases and elements may have used any of our builds. Put on one zero, their energies agreed within 0.13 meV per atom in nine of ten, but about one magnetic run in fifty ended in another state."}, "notes": ["A learned potential took the relaxation's first steps, and DFT finished it. No distortion of lower symmetry was looked for, except any that an order of spins or orbitals brings, so the crystal may be unstable against one.", "The hull is built from a list of measured and predicted phases of these elements, in the same method. Most of those were relaxed by a learned potential and then loosely by DFT, which in a few left the potential's cell as it was.", "In our tests the cohesive energies of 22 transition metals missed by 0.4 eV per atom on average, and a compound carries its elements' errors in proportion.", "The states at the Fermi level are averaged over about 0.1 eV.", "A label such as Nb1 counts that element's sites, in the structure's order.", "The formation energy is relative to bcc Nb and antiferromagnetic δ-Mn (lower in r²SCAN than its usual form).", "Our list of phases has no other structure of this formula, so none was compared.", "r²SCAN can give a metal moments that are too large, or that the real one lacks, and can choose the wrong order."], "structure": {"cell": {"a": 9.755, "c": 3.317}, "sites": [["Nb", "8h", 0.3352, 0.3352, 0], ["Nb", "8i", 0.3293, 0, 0], ["Mn", "2a", 0, 0, 0]], "relaxed_in": "r²SCAN", "before_relaxation": {"source": "a calculated one from the Alexandria database", "space_group": "I4/mmm", "cell": {"a": 9.799, "c": 3.268}, "sites": [["Nb", "8h", 0.3403, 0.3403, 0], ["Nb", "8i", 0.3308, 0, 0], ["Mn", "2a", 0, 0, 0]]}}, "values": {"formation_energy_eV_per_atom": 0.02, "energy_above_hull_meV_per_atom": 26, "cohesive_energy_eV_per_atom": 6.06, "band_gap_eV": 0.0, "states_at_fermi_level_per_eV_per_atom": 1.14, "unenhanced_sommerfeld_coefficient_mJ_per_K2_per_mol_of_atoms": 2.68, "density_g_per_cm3": 8.4, "volume_Å3_per_atom": 17.54, "magnetic_order": "ferromagnetic", "kind_of_order_is_decided_in_this_method": true, "net_moment_μB_per_formula_unit": 1.73, "dimensions_of_bonding": 3, "is_polar": false, "nearest_neighbours_Å": {"Nb–Mn": 2.81, "Nb–Nb": 2.81}, "neighbours": {"Nb1": "12 Nb at 2.81 to 3.32 Å and 2 Mn at 2.81 Å", "Nb2": "13 Nb (8 at 2.81 to 2.88 and 5 at 3.27 to 3.33 Å) and 1 Mn at 3.21 Å", "Mn": "12 Nb (8 at 2.81 and 4 at 3.21 Å) and 2 Mn at 3.32 Å"}, "lowest_mixture_of_other_formulas": [{"formula": "Nb", "share_of_atoms": 0.833}, {"formula": "NbMn2", "space_group": "Ama2", "share_of_atoms": 0.167, "formation_energy_eV_per_atom": -0.037}], "energy_above_that_mixture_meV_per_atom": 26}, "notes_on_the_results": {"notes": ["The relaxed crystal is itself among the listed phases, one from Alexandria."]}, "run_times": {"relaxation_and_ground_state": ["The learned potential PET-OMat, first guess at the structure, which DFT may not use (9 atoms): 9 s on 4 vCPUs (AMD EPYC).", "r²SCAN single point, 2 runs (9 atoms, spin-polarised): 6 s (81 k-points) and 20 s (648 k-points) on 4 vCPUs.", "r²SCAN relaxation (9 atoms, 375 k-points, spin-polarised, 7 steps): 40 s on 4 vCPUs (AMD EPYC 9R45).", "r²SCAN relaxation (9 atoms, 648 k-points, spin-polarised, 5 steps): 4 s on one H100 GPU.", "r²SCAN single point, 8 runs (spin-polarised): from 12 s (9 atoms, 640 k-points) to 46 s (36 atoms, 160 k-points) on 16 vCPUs, summing to 3.1 min.", "r²SCAN single point, 2 runs (spin-polarised, light settings): 11 s (9 atoms, 192 k-points) and 21 s (18 atoms, 96 k-points) on 4 vCPUs (AMD EPYC).", "r²SCAN relaxation, 4 runs (spin-polarised): from 23 s (18 atoms, 160 k-points, 5 steps) to 1.8 min (36 atoms, 160 k-points, 4 steps) on 16 vCPUs (AMD EPYC), summing to 4.1 min.", "r²SCAN single point with band energies (9 atoms, 640 k-points, bands at 134 k-points, spin-polarised): 24 s on 16 vCPUs (AMD EPYC).", "Together these used 2.1 vCPU-hours and 4 s of an H100."]}}